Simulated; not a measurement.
{"formula": "Zr3Ni4Sb4", "space_group": "I-42m", "property": "band gap", "method": {"name": "HSE06, without phonons or spin–orbit coupling, but for the values that name the coupling", "program": "dft", "known_error": "In our tests on eight compounds of Cr, Fe, Co or Ni without moments, HSE06's gap was always wider than the measured one, by 0.5 to 2.3 eV, about as much as it lay above plain r²SCAN's."}, "notes": ["HSE06's band edges were sought on its k-mesh, at points where the ground state's bands lie at or near their edges, and where its own levels pointed to a narrower gap. So a place that symmetry doesn't fix is usually taken from those bands, and is only rough.", "The change that spin–orbit coupling makes to the gap is from HSE06 made self-consistent with it.", "Coordinates of k are in the reciprocal axes of the conventional cell."], "values": {"band_gap_eV": 0.85, "gap_type": "indirect", "valence_top_at": "zone-boundary point k = (0.5, 0.5, 0)", "conduction_bottom_at": "near k = (0.08, 0, 1)", "least_direct_gap_eV": 1.33, "least_direct_gap_at": "near k = (0.05, 0.05, 0)", "band_gap_with_spin_orbit_eV": 0.82, "least_direct_gap_with_spin_orbit_eV": 1.29}, "structure": {"cell": {"a": 6.071, "c": 12.002}, "sites": [["Zr", "2a", 0, 0, 0], ["Zr", "4d", 0, 0.5, 0.25], ["Ni", "8i", 0.2396, 0.2396, 0.1289], ["Sb", "4c", 0, 0.5, 0], ["Sb", "4e", 0, 0, 0.2629]], "relaxed_in": "r²SCAN", "starting_structure": "a calculated one from the Open Quantum Materials Database"}, "ground_state": {"method": "r²SCAN", "program": "dft", "energy_above_hull_meV_per_atom": 0, "band_gap_eV": 0.78, "band_gap_with_spin_orbit_eV": 0.77, "magnetic_order": "none"}, "run_times": {"this_property": ["HSE06 single point with band energies, 2 runs (11 atoms): 24 s (16 k-points, bands at 2 k-points) and 57 s (75 k-points, bands at 8 k-points) on 16 vCPUs (AMD EPYC).", "HSE06+SOC single point with band energies (11 atoms, 16 k-points, bands at 2 k-points): 3.3 min on 16 vCPUs (AMD EPYC).", "Together these used 74 vCPU-minutes."]}}